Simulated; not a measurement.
{"formula": "MnPtZn2", "space_group": "Fm-3m", "property": "plasma frequency and Fermi velocity", "method": {"name": "r²SCAN", "program": "The DFT code and BoltzTraP2 26.3.1", "known_error": "In our tests on 28 metals, its plasma frequencies missed the measured ones by 13% in the median and were mostly too high, most of all in the magnets Fe and FeSn, at 1.7 and 2.6 times the measured."}, "notes": ["BoltzTraP2 interpolated the bands from 120 irreducible k-points. The sums over the Fermi surface are at 300 K, without spin–orbit coupling. The plasma frequency is Drude's, unscreened. All electrons are taken to have one mean free path λ, which isn't calculated. Correlations that make electrons heavier are left out.", "These are the figures of the magnetic order that is given, and can change much with that order.", "The remaining notes are on the crystal's structure and ground state.", "r²SCAN can give a metal moments that are too large, or that the real one lacks, and can choose the wrong order."], "structure": {"cell": {"a": 6.083}, "sites": [["Mn", "4a", 0, 0, 0], ["Pt", "4b", 0.5, 0.5, 0.5], ["Zn", "8c", 0.25, 0.25, 0.25]], "relaxed_in": "r²SCAN", "starting_structure": "a calculated one from the Open Quantum Materials Database"}, "values": {"plasma_frequency_eV": 7.06, "rms_fermi_velocity_1e5_m_per_s": 9.52, "resistivity_times_mean_free_path_1e-16_ohm_m2": 9.87, "spin_polarisation_of_current_percent": 47}, "ground_state": {"method": "r²SCAN", "program": "dft", "energy_above_hull_meV_per_atom": 37, "magnetic_order": "ferromagnetic"}, "notes_on_the_results": {"notes": ["The mean plasma frequency is 6.05 eV for the majority spin and 3.63 eV for the minority spin, which add in squares. In these sums the two spins have 0.15 and 0.15 states per eV and atom, with root-mean-square velocities of 11.5 and 6.96 × 10⁵ m/s. With one relaxation time, the current's spin polarisation is 47%, in favour of the majority spin.", "The remaining notes are on the crystal's structure and ground state.", "The crystal lies 37 meV per atom above another structure of this formula, one from OQMD in space group Pmmn."]}, "run_times": {"this_property": ["r²SCAN single point with band energies, 3 runs (4 atoms, 16×16×16 k-mesh, spin-polarised): from 21 s (bands at 56 k-points) to 40 s (bands at 120 k-points) on 4 vCPUs (Intel Xeon), summing to 83 s.", "BoltzTraP2, band interpolation and Boltzmann transport, 2 runs (4 atoms, 6 bands): 13 s (56 irreducible k-points) and 14 s (120 irreducible k-points) on 4 vCPUs (AMD EPYC).", "Together these used 7.3 vCPU-minutes."]}}